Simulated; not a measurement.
{"formula": "Ti4VGa3", "space_group": "I4/mcm", "property": "magnetic moments under pressure", "method": {"name": "r²SCAN, from cells of slightly less and more volume with the shape and atoms relaxed, at 0 K", "program": "dft", "known_error": "In our tests of r²SCAN on three strongly magnetic metals, the net moment's fall with pressure was within 12% of the measured one in two of them, but three times too small in YFe₂, and in 29 crystals whose d ln m/d ln V was 1 or more, another meta-GGA found no magnetic order in half, and typically differed by a factor of two in the rest."}, "notes": ["The remaining notes are on the crystal's structure and ground state.", "r²SCAN can give a metal moments that are too large, or that the real one lacks, and can choose the wrong order."], "caution": "The crystal's structure or ground state is in some doubt; see the notes after the results.", "structure": {"cell": {"a": 10.052, "c": 5.006}, "sites": [["Ti", "16k", 0.0801, 0.2256, 0], ["V", "4b", 0, 0.5, 0.25], ["Ga", "4a", 0, 0, 0.25], ["Ga", "8h", 0.1602, 0.6602, 0]], "relaxed_in": "r²SCAN", "starting_structure": "a guess, made by putting other elements into another crystal's structure, and relaxing or resizing it with learned potentials"}, "values": {"log_moment_slope_with_log_volume": 1.55, "hydrostatic_bulk_modulus_GPa": 126}, "ground_state": {"method": "r²SCAN", "program": "dft", "energy_above_hull_meV_per_atom": 0, "magnetic_order": "ferrimagnetic"}, "notes_on_the_results": {"notes": ["With 2% less and more volume (steps of 0.02 in ln V), and the shape and atoms relaxed, in the same magnetic order, the pressure changes by +2.63 and −2.42 GPa, which is a bulk modulus of 126 GPa. Each 1% of volume changes a by 0.30% and c by 0.39%.", "The integral of the spin density's size, which is 0.56 μB per atom, changes by −3.11% when squeezed and by +3.10% when stretched, so d ln m/d ln V is 1.55. The net moment changes by −0.018 and +0.019 μB per formula unit.", "The remaining notes are on the crystal's structure and ground state.", "In its magnetic order, a distortion shifts atoms by up to 0.03 Å, which is averaged out in the structure that is given."]}, "run_times": {"this_property": ["r²SCAN relaxation in a fixed cell, 7 runs (16 atoms, 360 k-points, spin-polarised): from 40 s (2 steps) to 2.3 min (3 steps) on 16 vCPUs, summing to 8.0 min."]}}